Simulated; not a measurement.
{"formula": "Ca2GeO4", "space_group": "Pnma", "property": "relaxed structure and formation energy", "method": {"name": "r²SCAN", "program": "dft", "known_error": "On oxides and halides in our tests, it missed measured formation enthalpies by 0.07 eV per atom and volumes by 1% on average. Its competing phases and elements may have used one too. Put on one zero, their energies agreed within 0.13 meV per atom in nine of ten, but about one magnetic run in fifty ended in another state."}, "notes": ["A learned potential took the relaxation's first steps, and DFT finished it. No distortion of lower symmetry was looked for, except any that an order of spins or orbitals brings, so the crystal may be unstable against one.", "The hull is built from a list of measured and predicted phases of these elements, in the same method. Most of those were relaxed by a learned potential and then loosely by DFT, which in a few left the potential's cell as it was.", "A label such as Ca1 counts that element's sites, in the structure's order.", "The formation energy is relative to fcc Ca, diamond Ge and O₂ molecules.", "The gap in r²SCAN is typically 20 to 30% too narrow, by our tests."], "values": {"formation_energy_eV_per_atom": -2.803, "energy_above_hull_meV_per_atom": 0, "cohesive_energy_eV_per_atom": 5.58, "band_gap_eV": 4.32, "gap_is_direct": false, "least_direct_gap_eV": 4.44, "density_g_per_cm3": 3.56, "volume_Å3_per_atom": 14.44, "magnetic_order": "none", "dimensions_of_bonding": 3, "is_polar": false, "nearest_neighbours_Å": {"Ge–O": 1.74, "Ca–O": 2.3}, "neighbours": {"Ca1": "6 O (2 at 2.33, 2 at 2.35 and 2 at 2.40 Å) [CaO₆ octahedron, angles 72 to 108°]", "Ca2": "6 O at 2.30 to 2.46 Å [CaO₆ octahedron, angles 69 to 115°]", "Ge": "4 O (1 at 1.74, 2 at 1.77 and 1 at 1.78 Å) [GeO₄ tetrahedron, angles 102 to 116°]", "O1": "1 Ge at 1.78 Å and 3 Ca (1 at 2.30 and 2 at 2.33 Å)", "O2": "1 Ge at 1.74 Å and 3 Ca (2 at 2.35 and 1 at 2.44 Å)", "O3": "1 Ge at 1.77 Å and 3 Ca (1 at 2.36, 1 at 2.40 and 1 at 2.46 Å)"}, "shortest_distances_of_other_pairs_Å": {"Ca–Ge": 3.02, "Ca–Ca": 3.39}, "lowest_mixture_of_other_formulas": [{"formula": "Ca5Ge3O11", "space_group": "P-1", "share_of_atoms": 0.905, "formation_energy_eV_per_atom": -2.723, "structure_is_from": "the Materials Project"}, {"formula": "CaO", "space_group": "Fm-3m", "share_of_atoms": 0.095, "formation_energy_eV_per_atom": -3.219, "structure_is_from": "the Materials Project"}], "energy_above_that_mixture_meV_per_atom": -34}, "measured": ["Measured at 295 K: a = 11.392 Å, b = 6.785 Å and c = 5.239 Å (Redhammer et al., Acta Crystallographica B, 2008; COD 2104154). The relaxed volume is 0.2% smaller. In the measured cell, the relaxed fractional coordinates put every atom within 0.01 Å of its measured place.", "Measured: density 3.53 g/cm³ (γ, olivine type).", "Measured: volume 14.46 Å³/atom (295 K, diffraction)."], "structure": {"cell": {"a": 11.388, "b": 6.778, "c": 5.238}, "sites": [["Ca", "4a", 0, 0, 0], ["Ca", "4c", 0.2204, 0.25, 0.4922], ["Ge", "4c", 0.4039, 0.25, 0.9303], ["O", "4c", 0.0461, 0.25, 0.7124], ["O", "4c", 0.4072, 0.25, 0.2634], ["O", "8d", 0.1637, 0.5438, 0.2837]], "relaxed_in": "r²SCAN", "before_relaxation": {"source": "a measured one from the Crystallography Open Database", "space_group": "Pnma", "cell": {"a": 11.392, "b": 6.785, "c": 5.239}, "sites": [["Ca", "4a", 0, 0, 0], ["Ca", "4c", 0.2202, 0.25, 0.4924], ["Ge", "4c", 0.4039, 0.25, 0.9309], ["O", "4c", 0.0459, 0.25, 0.7119], ["O", "4c", 0.4071, 0.25, 0.264], ["O", "8d", 0.1636, 0.5444, 0.2848]]}}, "notes_on_the_results": {"notes": ["Through its 6 O, Ca1 shares edges with 4 Ca and 2 Ge, and corners with 4 Ca (Ca–O–Ca 113 to 121°) and 2 Ge. Through its 6 O, Ca2 shares edges with 2 Ca and 1 Ge, and corners with 8 Ca (Ca–O–Ca 113 to 128°) and 4 Ge. Through its 4 O, Ge shares edges with 3 Ca, and corners with 6 Ca.", "Learned potentials relaxed some other structures of this formula and put them higher, and DFT didn't calculate them, so one may still be lower. The nearest are in space groups P2_1/c, I4/mmm and P-3m1, and are estimated to lie about 40, 95 and 180 meV per atom higher.", "The relaxed crystal is itself among the listed phases, one from the Materials Project, and the Materials Project or the COD lists a sample in its space group.", "No moments survive from a start with parallel spins.", "The band gap is indirect, from the zone-boundary point k = (0, 0, 0.5) to Γ. The least direct gap lies at Γ. Here k is in the reciprocal axes of the conventional cell."]}, "run_times": {"relaxation_and_ground_state": ["r²SCAN single point, 2 runs (28 atoms): 15 s (24 k-points, spin-polarised) and 32 s (108 k-points) on 4 vCPUs.", "r²SCAN relaxation (28 atoms, 24 k-points, 4 steps): 16 s on 4 vCPUs (AMD EPYC 9R45).", "r²SCAN single point with band energies, 2 runs (28 atoms, 24 k-points): 6 s (bands at 16 k-points) and 9 s (bands at 52 k-points) on 16 vCPUs (AMD EPYC).", "Together these used 8.2 vCPU-minutes."]}}